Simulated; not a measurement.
{"formula": "LaRu2SiP", "space_group": "I4mm", "property": "Bader charges", "method": {"name": "r²SCAN, with Bader's analysis of the density", "program": "our DFT code", "known_error": "In our tests on over 100 crystals, our DFT code's and VASP's mean charges of an element differed by 0.01 e in the median, and by about 0.3 e at most, in perchlorates, where our DFT code's match a calculation with all the electrons."}, "notes": ["A Bader charge is not an oxidation state: in a salt it's usually smaller, and in an alloy it also counts how the atoms share the space.", "Our own script averages the atoms' charges, and gives any maximum of the density on a bond between two like atoms of a non-metal or metalloid to those atoms.", "Electrons between the atoms, as in an electride, count as an atom's unless the density has a maximum there."], "structure": {"cell": {"a": 4.149, "c": 10.145}, "sites": [["La", "2a", 0, 0, 0], ["Ru", "4b", 0, 0.5, 0.2443], ["Si", "2a", 0, 0, 0.3578], ["P", "2a", 0, 0, 0.6372]], "relaxed_in": "r²SCAN", "starting_structure": "a calculated one from the Open Quantum Materials Database"}, "values": {"mean_charges_e": {"La": 1.58, "Ru": -0.62, "Si": 0.31, "P": -0.64}, "mean_basin_volumes_Å3": {"La": 20.3, "Ru": 17.8, "Si": 14.4, "P": 17.0}}, "ground_state": {"method": "r²SCAN", "program": "our DFT code", "energy_above_hull_meV_per_atom": 0, "magnetic_order": "none"}, "run_times": {"this_property": ["Our DFT code, r²SCAN single point with Bader charges (5 atoms, 972 k-points): 24 s on 4 vCPUs (AMD EPYC)."]}}